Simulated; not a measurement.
{"formula": "PaFeSi", "space_group": "Cmcm", "property": "electric field gradients and quadrupole couplings", "method": {"name": "r²SCAN", "program": "dft", "known_error": "In our tests on 74 crystals, 83 quadrupole couplings of various elements lay typically 10% from the measured ones, and within 25% four times in five, though small ones can be far off."}, "notes": ["The gradients are for atoms at rest. Vzz is the tensor's principal value of largest size.", "Spin–orbit coupling is left out, which can move the gradients at and beside Pa. In our tests it moved some heavy elements' by next to nothing, and Bi's in Bi₂Se₃ by over half.", "The remaining notes are on the crystal's structure and ground state.", "Few compounds of Pa have been made, so a missing competing phase is likelier than usual.", "DFT can miss strong correlation in the 5f bands of protactinium, so the real states at the Fermi level may be quite different."], "caution": "Some of these results are doubtful; see the notes after them.", "structure": {"cell": {"a": 4.4, "b": 6.325, "c": 7.414}, "sites": [["Pa", "4a", 0, 0, 0], ["Fe", "4c", 0, 0.2461, 0.25], ["Si", "4c", 0, 0.6195, 0.25]], "relaxed_in": "r²SCAN", "starting_structure": "a calculated one from the Alexandria database"}, "values": {"sites": {"Pa": {"Vzz_1e21_V_per_m2": null}, "Fe": {"Vzz_1e21_V_per_m2": 8.6, "asymmetry": 0.12, "Vzz_axis": "along c"}, "Si": {"Vzz_1e21_V_per_m2": 2.18, "asymmetry": 0.2}}}, "ground_state": {"method": "r²SCAN", "program": "dft", "energy_above_hull_meV_per_atom": 0, "magnetic_order": "none"}, "notes_on_the_results": {"notes": ["In 10²¹ V/m², Vzz comes out as +93.1 (asymmetry 0.01) at Pa. That isn't given as a value, since the f shell may be partly filled, and this calculation can't be relied on for which of its orbitals are filled.", "By Löwdin's projections, Fe's d orbitals hold 6.97 electrons, and dxy + dx²−y² − (dxz + dyz)/2 − dz² is 0.00, with z along the axis of Vzz. These counts move charge from anions to cations, so they compare only between sites with like neighbours, and to about 0.03 electron. A positive imbalance makes Vzz more positive, but uneven p orbitals, which aren't counted, often outweigh it.", "At Si, a coarser mesh of k-points may change the gradient by up to a quarter, or by 0.04 × 10²¹ V/m² where it is small."]}, "run_times": {"this_property": ["r²SCAN single point with electric field gradients, 2 runs (6 atoms): 23 s (2,016 k-points) and 49 s (4,356 k-points) on 16 vCPUs (Intel Xeon).", "r²SCAN single point (6 atoms, 864 k-points): 59 s on 4 vCPUs (Intel Xeon).", "Together these used 23 vCPU-minutes."]}}